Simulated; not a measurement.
{"formula": "TlAlO2", "space_group": "R32", "property": "effective masses", "method": {"name": "r²SCAN without spin–orbit coupling or phonons, as the bare bands' conductivity masses, averaged over each edge's carriers at 300 K", "program": "The DFT code and BoltzTraP2 26.3.1", "known_error": "Without spin–orbit coupling, masses in compounds of Tl, Pb, Bi, Po or At can be far off, and in our tests on two lead chalcogenides were about four times the measured ones or more."}, "notes": ["A carrier's mass is the harmonic mean over directions.", "The distance to the next band is the least at one k-point, among the states within 0.1 eV of the edge.", "Spin–orbit coupling on its heavy atoms can change the masses markedly.", "Coordinates of k are in the reciprocal axes of the conventional cell.", "The remaining notes are on the crystal's structure and ground state.", "The gap in r²SCAN is typically 20 to 30% too narrow, by our tests.", "With spin–orbit coupling a gap in r²SCAN is usually too narrow, so it needn't be nearer the real one than the gap without."], "values": {"electron_mass_mₑ": 0.61, "electron_masses_by_direction_mₑ": {"in the ab plane": 0.43, "along c": 4.6}, "electron_density_of_states_mass_mₑ": 3.0, "effective_density_of_conduction_states_at_300_K_per_cm3": 1.3e+20, "conduction_bottom_at": "near k = (0.32, 0.32, 0)", "distance_to_the_next_conduction_band_eV": 1.33, "hole_mass_mₑ": 1.3, "hole_masses_by_direction_mₑ": {"in the ab plane": 1.5, "along c": 1.0}, "hole_density_of_states_mass_mₑ": 1.4, "effective_density_of_valence_states_at_300_K_per_cm3": 4.4e+19, "valence_top_at": "zone-boundary point k = (0, 0, 1.5)", "distance_to_the_next_valence_band_eV": 0.83}, "structure": {"cell": {"a": 5.416, "c": 14.033}, "sites": [["Tl", "6c", 0, 0, 0.3765], ["Al", "6c", 0, 0, 0.1252], ["O", "3a", 0, 0, 0], ["O", "9e", 0.6084, 0, 0.5]], "relaxed_in": "r²SCAN", "starting_structure": "a calculated one from the Alexandria database"}, "ground_state": {"method": "r²SCAN", "program": "dft", "energy_above_hull_meV_per_atom": 0, "magnetic_order": "none"}, "run_times": {"this_property": ["r²SCAN single point with band energies, 2 runs (8 atoms, 108 k-points): 9 s (bands at 49 k-points) and 19 s (bands at 212 k-points) on 4 vCPUs (Intel Xeon).", "r²SCAN single point with band energies, 4 runs (8 atoms, 108 k-points): from 7 s (bands at 258 k-points) to 14 s (bands at 320 k-points) on 16 vCPUs (Intel Xeon), summing to 36 s.", "BoltzTraP2, band interpolation and Boltzmann transport (8 atoms, 2 bands, 733 irreducible k-points): 34 s on 4 vCPUs (AMD EPYC).", "Together these used 14 vCPU-minutes."]}}